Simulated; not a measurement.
{"formula": "Sb2Se3", "space_group": "C2/m", "property": "point defect", "of": {"defect": "Se vacancy", "site": ["Se", "4i", 0.1245, 0, 0.9616]}, "method": {"name": "HSE06 supercell at one k-point, with the atoms held where r²SCAN+rVV10 left them after a search in PBEsol, and corrected for its size", "program": "VASP 6.6.1, with our DFT code for the band gap and the permittivities, our DFT code for the step to the valence-band top, and pydefect 0.10.1 for the correction", "known_error": "Seven anion vacancies' levels were 0.5 eV from measured ones on average. Any check of this hybrid's levels against measurement, here or in the notes, used r²SCAN's step from the supercell's highest filled level to the valence-band top. None was repeated with the hybrid's own step, which is used here. That step is calculated in our DFT code, and is taken to be the same in VASP."}, "notes": ["Charges from +2 to 0 were calculated, in a supercell of 50 atoms whose images lie 9.9 Å apart. There, at one mean-value k-point, away from Γ, VASP relaxed nine defect structures with PBEsol, and then, with r²SCAN+rVV10, the best at each charge that the defect held. A relaxation stops, often at its first step in the second functional, once it is predicted to gain under 4 meV more in the first or 8 meV in the second, and that gain is counted. One that runs out of steps may have up to 50 meV left. The size correction (after Kumagai and Oba) uses a static permittivity of 19 to 121 by axis. Of three sites it is on the one that is lowest at a charge of +2, by 0.05 and 0.45 eV in PBEsol. Its other charges were started only there, and on another site its levels may differ.", "The remaining notes are on the crystal's structure and ground state.", "Without spin–orbit coupling, a narrow gap in r²SCAN+rVV10 of a compound of Sb, Te, Hg or Tl can be too wide as well as too narrow."], "caution": "Some of these results are doubtful; see the notes after them.", "structure": {"cell": {"a": 14.096, "b": 4, "c": 9.913, "beta": 96.68}, "sites": [["Sb", "4i", 0.1142, 0, 0.4524], ["Sb", "4i", 0.3044, 0, 0.8632], ["Se", "4i", 0.1245, 0, 0.9616], ["Se", "4i", 0.2761, 0, 0.3452], ["Se", "4i", 0.4689, 0, 0.7088]], "relaxed_in": "r²SCAN+rVV10", "starting_structure": "a guess, made by putting other elements into another crystal's structure, and relaxing or resizing it with learned potentials"}, "values": {"host_band_gap_eV": 0.83, "stable_charges": [2, 0], "further_charges_may_be_stable": true, "transition_levels": [{"charges": "+2/0", "above_valence_band_eV": 0.57, "below_conduction_band_eV": 0.26}]}, "ground_state": {"method": "r²SCAN+rVV10", "program": "our DFT code", "energy_above_hull_meV_per_atom": 16, "magnetic_order": "none"}, "notes_on_the_results": {"notes": ["VASP then ran HSE06 on three of the defect's structures and on the perfect cell, with the atoms held. Those are the states that were stable in r²SCAN or might become so, and the hybrid hasn't tested any other charge. The valence-band top is the perfect cell's highest level, moved by HSE06's own step from its k-point to the true top, and the gap of 0.8 eV is HSE06's by our DFT code. These values leave out spin–orbit coupling, which narrows the ground state's gap by 0.07 eV. The step from the perfect cell's highest filled level to the valence-band top is 0.30 eV, by two HSE06 runs in our DFT code on r²SCAN+rVV10's structures: the perfect supercell at its one k-point, and the crystal's own cell on a k-mesh. Having only one k-point shifts that level, usually downwards through the exact exchange, and counting the step from it cancels that error.", "As the Fermi level rises through the gap, the defect's charge seems to go from +2 to 0. (+2/0) lies 0.57 eV above the valence-band top and 0.26 eV below the conduction-band bottom. It takes more than one electron at once (negative U), and there the charge +1 lies 0.18 eV higher. No negative state was found to be stable in the gap.", "Counting from the valence-band top, the study from r²SCAN+rVV10's energies, in the same gap, has (+2/0) at 0.47 eV.", "At a charge of +2, its 3 nearest Sb (at first 2.76 to 2.82 Å away) move by up to 0.1 Å outwards and 0.1 Å inwards. At a charge of 0, its 3 nearest Sb (at first 2.76 to 2.82 Å away) move by up to 0.5 Å inwards.", "No run was made at a negative charge, since the search stops where PBEsol shows no level of the defect's own for more electrons, so such a state isn't ruled out.", "The study in r²SCAN has these doubts, which the hybrid hasn't tested. With the Fermi level at the conduction-band bottom, Sb on Se's site and a distant vacancy of Sb together cost 1.2 eV less, so there this vacancy may turn into such a pair. A separate search, for the crystal's doping limits, found this defect lower, with a formation energy at the valence-band top of 1.90 eV at a charge of −2, though perhaps on another site. So a stable charge or a level may be missing or wrong here.", "The remaining notes are on the crystal's structure and ground state.", "The crystal lies 16 meV per atom above another structure of this formula, a measured one (COD 1537807) in space group Pnma, whose strongest bonds, judged by their lengths, form chains."]}, "run_times": {"this_property": ["Our DFT code, r²SCAN single point, 2 runs (10 atoms): 9 s (40 k-points) and 14 s (144 k-points) on 4 vCPUs (AMD EPYC).", "Our DFT code, r²SCAN single point with band energies (10 atoms, 96 k-points, bands at 141 k-points): 16 s on 16 vCPUs (AMD EPYC).", "Our DFT code, r²SCAN single point with band energies, 4 runs (10 atoms): from 12 s (96 k-points, bands at 10 k-points) to 18 s (96 k-points, bands at 39 k-points) on 4 vCPUs (AMD EPYC), summing to 61 s.", "Our DFT code, HSE06 single point with band energies (10 atoms, 60 k-points, bands at 7 k-points): 3.3 min on 16 vCPUs (AMD EPYC).", "Our DFT code, r²SCAN DFPT Γ-point phonons, permittivity and Born charges with their ground state (10 atoms, 144 k-points, further k-points of its own for the field's response): 2.8 min on 16 vCPUs (AMD EPYC).", "pydefect, finite-size charge corrections, 10 runs: 2 to 4 s each on 4 vCPUs, summing to 31 s.", "Our DFT code, HSE06 single point of the perfect supercell for the step to the valence-band top (50 atoms, 1 k-point): 13 s on 16 vCPUs (Intel Xeon).", "Our DFT code, HSE06 single point with band edges for the step to the valence-band top (10 atoms, 84 k-points): 28 s on 16 vCPUs (Intel Xeon).", "Its runs, timed or not, include those on the perfect crystal, and the semilocal search for the defect's structures."]}}